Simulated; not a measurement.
{"formula": "VO2", "space_group": "C2/m", "property": "electronic permittivity and Born charges", "method": {"name": "HSE06 perturbation theory, with the ions held, on the structure from r²SCAN+U (U = 1 eV on V), in its magnetic order", "program": "dft", "known_error": "In our tests of HSE06 on 15 magnetic insulators, beside four in which it gave no value or didn't finish, the electronic permittivity was typically 6% from the measured one, and no crystal's mean error was much over 10%, except in two compounds of Eu, whose values were 20 and 51% too high."}, "notes": ["The indices and the reflectance, at normal incidence, hold well below the gap and above the vibrations, and the polarisability is by Clausius and Mossotti's relation. A single permittivity is a mean over directions, and the single index and the reflectance follow from the mean electronic permittivity. The principal indices are listed lowest first, and the birefringence is their spread.", "Tensors have x along a and y in the plane of a and b, and a Born tensor is that of the atom at its site's listed position, with a row for each direction of the field. An element's sites are numbered in the structure's order.", "The structure's stability wasn't tested in HSE06.", "The remaining notes are on the crystal's structure and ground state.", "A crystal with this formula and space group has been made, but this one began from another, predicted structure, and needn't have the same arrangement of atoms.", "r²SCAN+U can choose the wrong magnetic order, or give one to a crystal that really has none.", "A U can give moments to a compound with one d electron that really has none, as it does the metal SrVO₃, and VO₂, whose ions really pair."], "caution": "Some of these results are doubtful; see the notes after them.", "structure": {"cell": {"a": 10.151, "b": 3.831, "c": 3.633, "beta": 109.94}, "sites": [["V", "4i", 0.1346, 0, 0.3434], ["O", "4i", 0.0869, 0, 0.8354], ["O", "4i", 0.3286, 0, 0.5717]], "relaxed_in": "r²SCAN+U (U = 1 eV on V)", "starting_structure": "a calculated one from the Alexandria database"}, "values": {"electronic_permittivity": 5.76, "refractive_index": 2.4, "principal_refractive_indices": [2.139, 2.35, 2.682], "birefringence": 0.542, "reflectance_below_the_gap": 0.17, "electronic_polarisability_Å3_per_formula_unit": 4.86, "electronic_permittivity_tensor": [[4.7, 0, 0.55], [0, 5.52, 0], [0.55, 0, 7.07]], "born_charges_e": [{"site": "V", "mean": 5.19, "tensor": [[3.89, 0, 0.48], [0, 4.86, 0], [0.44, 0, 6.82]]}, {"site": "O1", "mean": -2.76, "tensor": [[-2.06, 0, 0.07], [0, -0.87, 0], [0.47, 0, -5.35]]}, {"site": "O2", "mean": -2.43, "tensor": [[-1.83, 0, -0.55], [0, -3.99, 0], [-0.91, 0, -1.46]]}]}, "measured": ["Measured on VO2 (P21/c): electronic permittivity 12 (295 K, infrared micro-transmission).", "Measured on VO2 (P21/c): electronic permittivity 9.7.", "Measured on VO2 (P21/c): refractive index 2.51 (at 630 nm).", "Measured on VO2 (P21/c): refractive index 2.59.", "Measured on VO2 (P21/c): refractive index 2.76 (at 3400 nm)."], "ground_state": {"method": "r²SCAN+U", "program": "dft", "energy_above_hull_meV_per_atom": 18, "magnetic_order": "ferromagnetic"}, "notes_on_the_results": {"notes": ["Where the gap without exact exchange is narrow or closed, as it is here, HSE06's electronic permittivity can be far off.", "The remaining notes are on the crystal's structure and ground state.", "The crystal lies 18 meV per atom above another structure of this formula, one from our own calculations in space group P2_1/c.", "Another structure of this formula, a measured one (COD 3000344) in space group P2_1/c, lies 9 meV per atom below the crystal.", "The gap depends on the magnetic order: on the k-points of the final runs in r²SCAN+U, an order with opposed spins at +10.1 meV per V has a gap about 0.5 eV wider than the given order's."]}, "run_times": {"this_property": ["HSE06 single point (6 atoms, 120 k-points, spin-polarised): 14 min on 16 vCPUs (AMD EPYC).", "HSE06 DFPT permittivity and Born charges with their ground state (6 atoms, 120 k-points, further k-points of its own for the field's response, spin-polarised): 90 s on 16 vCPUs (AMD EPYC).", "Together these used 4.2 vCPU-hours."]}}